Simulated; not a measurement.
{"formula": "Pd4AuSn", "space_group": "C2/m", "property": "optical response and colour of a metal", "method": {"name": "r²SCAN", "program": "dft", "known_error": "In our tests on 21 metals, its reflectance near 633 nm missed the measured one by 4 percentage points in the median, but by 19 to 28 in copper, TiN and AuAl₂, and in an earlier test by 38 in VN."}, "notes": ["The spectrum is that of independent particles, without local fields or spin–orbit coupling. The free electrons' damping isn't calculated, but taken as 0.1 eV. The transitions between bands are smeared by 0.1 eV, and their lifetimes, which would smooth peaks and dips, are left out.", "A reflectance is a flat surface's at normal incidence, and the colour is that of its mirror reflection in daylight. They and ε are means over polarisations. The film is free-standing and has that mean ε, and the sunlight is AM1.5G. The sphere is far smaller than the wavelength, and a value for a range is a mean over photon energy.", "The lowest plasmon is taken as the first energy at which ε₁ rises through zero with an ε₂ under 2, or under 5 if that zero is sharp."], "values": {"unscreened_plasma_energy_of_free_electrons_eV": 5.83, "least_unscreened_plasma_energy_over_polarisations_eV": 5.05, "polarisation_of_plasmon_and_onset": "in the direction in which the crystal conducts best", "lowest_plasmon_eV": null, "interband_onset_eV": null, "reflectance_percent": {"450 nm": 51, "550 nm": 59, "633 nm": 62, "650 nm": 62}, "permittivity_at_633_nm": {"ε1": -7.8, "ε2": 16}, "interband_ε2": {"0.5 eV": 44, "0.75 eV": 42, "1 eV": 33, "1.25 eV": 27, "1.5 eV": 22, "2 eV": 16, "3 eV": 9.6, "5 eV": 5.6}, "plasmonic_quality_−ε1/ε2_at_633_nm": 0.48, "colour_CIELAB": {"L*": 81, "a*": 0, "b*": 7, "C*": 7}, "sunlight_absorbed_by_an_opaque_piece_percent": 35, "daylight_through_a_10_nm_film_percent": 29, "width_of_hyperbolic_range_eV": 0.0, "absorption_of_a_small_sphere_in_water_um2_per_um3": {"400 to 700 nm": 21, "700 to 1350 nm": 4.8}, "mean_interband_ε2_from_800_to_2500_nm": 33}, "structure": {"cell": {"a": 4.871, "b": 8.514, "c": 4.847, "beta": 106.2}, "sites": [["Pd", "4g", 0, 0.3349, 0], ["Pd", "4h", 0, 0.1658, 0.5], ["Au", "2a", 0, 0, 0], ["Sn", "2d", 0, 0.5, 0.5]], "relaxed_in": "r²SCAN", "starting_structure": "a calculated one from the Alexandria database"}, "ground_state": {"method": "r²SCAN", "program": "dft", "energy_above_hull_meV_per_atom": 42, "magnetic_order": "none"}, "notes_on_the_results": {"notes": ["The free electrons' plasma energy is 5.83 eV (6.2 along b, 6.2 at 32° from a and 5.1 at 48° from c). The plasmon is given for light polarised in the direction in which the crystal conducts best. That polarisation's ε₁ first rises through zero at 5.21 eV, but with an ε₂ of 4.9 that is too damped to count as a plasmon. With such a loss a zero counts only if its width is under a fifth of its energy, and this one's width is more than that energy. That polarisation has no plasmon up to 24 eV.", "For light polarised in the direction in which the crystal conducts best, the ε₂ of the transitions between bands is already over 1 at 0.3 eV, the lowest energy that is looked at, so no onset is given.", "At 633 nm, depending on the polarisation, the reflectance runs from 58 to 66%, a contrast of 8 points.", "The absorption of a small sphere of it in water has no strong, clear peak between 0.5 and 5 eV, but rises to 70 μm² per μm³ by 5 eV. The sphere's plasmon needs ε₁ near −3.5 and a small ε₂.", "From 5.53 eV to 8 eV, the highest that is looked at, ε₁ is negative for one polarisation and positive for another, and that is the widest of several such stretches. But to count as hyperbolic it has to be larger in size than ε₂ in both, and no such range is 0.05 eV wide. Within that stretch it comes nearest at 6.19 eV, where ε is −0.81 + 6.3i at 47° from c and 0.63 + 4.9i along b."]}, "run_times": {"this_property": ["r²SCAN single point with independent-particle optics (6 atoms, 600 k-points, 104 bands, k·p interpolation between the k-points): 1.9 min on 4 vCPUs (AMD EPYC)."]}}